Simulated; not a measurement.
{"formula": "Sr2P2S6", "space_group": "P2_1/c", "property": "electronic permittivity and Born charges", "method": {"name": "HSE06 perturbation theory, with the ions held, on the structure from r²SCAN", "program": "dft", "known_error": "In our tests of HSE06 on 19 crystals without moments, the electronic permittivity was typically 2% from the measured one, and at worst 35% too low."}, "notes": ["Those differ slightly, which adds to the error of any difference between the runs, and can by itself fail a check.", "The indices and the reflectance, at normal incidence, hold well below the gap and above the vibrations, and the polarisability is by Clausius and Mossotti's relation. A single permittivity is a mean over directions, and the single index and the reflectance follow from the mean electronic permittivity. The principal indices are listed lowest first, and the birefringence is their spread.", "Tensors have x along a and y in the plane of a and b, and a Born tensor is that of the atom at its site's listed position, with a row for each direction of the field. An element's sites are numbered in the structure's order.", "The structure's stability wasn't tested in HSE06.", "The remaining notes are on the crystal's structure and ground state.", "The gap in r²SCAN is typically 20 to 30% too narrow, by our tests."], "values": {"electronic_permittivity": 4.39, "refractive_index": 2.1, "principal_refractive_indices": [2.082, 2.089, 2.118], "birefringence": 0.037, "reflectance_below_the_gap": 0.125, "electronic_polarisability_Å3_per_formula_unit": 30.7, "electronic_permittivity_tensor": [[4.42, 0, -0.06], [0, 4.33, 0], [-0.06, 0, 4.43]], "born_charges_e": [{"site": "Sr", "mean": 2.53, "tensor": [[2.58, 0.03, -0.11], [0.15, 2.46, -0.23], [0.06, -0.47, 2.55]]}, {"site": "P", "mean": 1.99, "tensor": [[2.15, -0.3, -0.2], [-0.39, 1.83, -0.46], [-0.24, -0.31, 1.99]]}, {"site": "S1", "mean": -1.54, "tensor": [[-1.48, 0.48, 0.28], [0.47, -1.93, -0.12], [0.25, -0.13, -1.22]]}, {"site": "S2", "mean": -1.49, "tensor": [[-1.88, -0.07, 0.26], [-0.15, -1.1, 0.09], [0.19, -0.05, -1.5]]}, {"site": "S3", "mean": -1.49, "tensor": [[-1.37, -0.06, -0.24], [-0.14, -1.26, 0.3], [-0.27, 0.43, -1.82]]}]}, "structure": {"cell": {"a": 6.717, "b": 7.632, "c": 11.436, "beta": 124.27}, "sites": [["Sr", "4e", 0.2092, 0.1132, 0.2493], ["P", "4e", 0.1285, 0.6071, 0.0655], ["S", "4e", 0.0894, 0.2025, 0.9415], ["S", "4e", 0.2794, 0.688, 0.9633], ["S", "4e", 0.3602, 0.5037, 0.2589]], "relaxed_in": "r²SCAN", "starting_structure": "a calculated one from the Materials Project"}, "ground_state": {"method": "r²SCAN", "program": "dft", "energy_above_hull_meV_per_atom": 0, "magnetic_order": "none"}, "run_times": {"this_property": ["HSE06 single point (20 atoms, 6 k-points): 11 s on 16 vCPUs (AMD EPYC).", "HSE06 DFPT permittivity and Born charges with their ground state (20 atoms, 6 k-points): 8.8 min on 16 vCPUs (AMD EPYC).", "HSE06 DFPT permittivity and Born charges with their ground state (20 atoms, 24 k-points): 16 min on 32 vCPUs (AMD EPYC).", "r²SCAN DFPT permittivity and Born charges with their ground state (20 atoms, 6 k-points): 39 s on 16 vCPUs (AMD EPYC).", "r²SCAN DFPT permittivity and Born charges with their ground state (20 atoms, 24 k-points, further k-points of its own for the field's response): 15 s on 16 vCPUs (AMD EPYC).", "Together these used 11 vCPU-hours."]}}